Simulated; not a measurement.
{"formula": "KNa2AcBr6", "space_group": "R3", "property": "band gap", "method": {"name": "HSE06, without phonons or spin–orbit coupling, but for the values that name the coupling", "program": "dft"}, "notes": ["The change that spin–orbit coupling makes to the gap is from HSE06 made self-consistent with it.", "Coordinates of k are in the reciprocal axes of the conventional cell."], "structure": {"cell": {"a": 7.643, "c": 20.312}, "sites": [["K", "3a", 0, 0, 0], ["Na", "3a", 0, 0, 0.2043], ["Na", "3a", 0, 0, 0.7113], ["Ac", "3a", 0, 0, 0.5128], ["Br", "9b", 0.0321, 0.3465, 0.7819], ["Br", "9b", 0.0675, 0.7193, 0.2805]], "relaxed_in": "r²SCAN+rVV10", "starting_structure": "a calculated one from the Alexandria database"}, "values": {"band_gap_eV": 5.7, "gap_type": "indirect, but nearly direct", "valence_top_at": "zone-boundary point k = (0, 0.5, 1)", "conduction_bottom_at": "Γ", "least_direct_gap_eV": 5.71, "least_direct_gap_at": "Γ", "band_gap_with_spin_orbit_eV": 5.54, "gap_type_with_spin_orbit": "direct, or nearly so", "least_direct_gap_with_spin_orbit_eV": 5.54}, "ground_state": {"method": "r²SCAN+rVV10", "program": "dft", "energy_above_hull_meV_per_atom": 70, "band_gap_eV": 5.09, "band_gap_with_spin_orbit_eV": 4.96, "magnetic_order": "none"}, "notes_on_the_results": {"on_the_method": {"known_error": "In our tests on ten ionic halides to which it gave 4 to 6 eV, HSE06 was 1.1 to 2.6 eV narrower than the measured band gap."}}, "run_times": {"this_property": ["HSE06 single point with band energies, 2 runs (10 atoms, 16 k-points): 14 s (bands at 1 k-point) and 34 s (bands at 3 k-points) on 16 vCPUs.", "HSE06+SOC single point with band energies (10 atoms, 16 k-points, bands at 1 k-point): 2.0 min on 32 vCPUs (AMD EPYC).", "Together these used 78 vCPU-minutes."]}}